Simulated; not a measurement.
{"formula": "BaAgZnSn2", "space_group": "I-4m2", "property": "relaxed structure and formation energy", "method": {"name": "r²SCAN", "program": "dft", "known_error": "On alloys and other crystals with few anions or none in our tests, it missed measured formation enthalpies by 0.05 eV per atom and volumes by 1.5% on average. Its competing phases and elements may have used any of our builds. Put on one zero, their energies agreed within 0.13 meV per atom in nine of ten, but about one magnetic run in fifty ended in another state."}, "notes": ["A learned potential took the relaxation's first steps, and DFT finished it. No distortion of lower symmetry was looked for, except any that an order of spins or orbitals brings, so the crystal may be unstable against one.", "The values with spin–orbit coupling rest on a further run, with no atom moved. All the others leave it out.", "The hull is built from a list of measured and predicted phases of these elements, in the same method. Most of those were relaxed by a learned potential and then loosely by DFT, which in a few left the potential's cell as it was.", "In our tests the cohesive energies of 22 transition metals missed by 0.4 eV per atom on average, and a compound carries its elements' errors in proportion.", "The states at the Fermi level are averaged over about 0.1 eV.", "The formation energy is relative to bcc Ba, fcc Ag, hcp Zn and grey Sn.", "Our list of phases has no other structure of this formula, so none was compared.", "r²SCAN puts grey tin, the reference for Sn, about 0.1 eV per atom too far below white tin, the metal (against the real difference in Mehl et al., arXiv:2010.07168). So a metal's formation energy can be about 0.1 eV too high for each Sn atom, as our fit to measured intermetallics also finds, with a wide scatter. That changes its energy above the hull only where elemental Sn is a competing phase."], "structure": {"cell": {"a": 4.783, "c": 11.577}, "sites": [["Ba", "2a", 0, 0, 0], ["Ag", "2c", 0, 0.5, 0.25], ["Zn", "2d", 0, 0.5, 0.75], ["Sn", "4e", 0, 0, 0.3745]], "relaxed_in": "r²SCAN", "before_relaxation": {"source": "a calculated one from the Open Quantum Materials Database", "space_group": "I-4m2", "cell": {"a": 4.824, "c": 11.692}, "sites": [["Ba", "2a", 0, 0, 0], ["Ag", "2c", 0, 0.5, 0.25], ["Zn", "2d", 0, 0.5, 0.75], ["Sn", "4e", 0, 0, 0.3747]]}}, "values": {"formation_energy_eV_per_atom": -0.441, "energy_above_hull_meV_per_atom": 9, "cohesive_energy_eV_per_atom": 3.02, "band_gap_eV": 0.0, "states_at_fermi_level_per_eV_per_atom": 0.32, "unenhanced_sommerfeld_coefficient_mJ_per_K2_per_mol_of_atoms": 0.75, "density_g_per_cm3": 6.87, "volume_Å3_per_atom": 26.49, "magnetic_order": "none", "formation_energy_with_spin_orbit_eV_per_atom": -0.441, "band_gap_with_spin_orbit_eV": 0.0, "states_at_fermi_level_with_spin_orbit_per_eV_per_atom": 0.31, "dimensions_of_bonding": 3, "is_polar": false, "nearest_neighbours_Å": {"Ag–Sn": 2.79, "Zn–Sn": 2.79, "Ba–Sn": 3.68}, "neighbours": {"Ba": "8 Sn at 3.68 Å, 4 Ag at 3.75 Å and 4 Zn at 3.75 Å [2 more Sn at 4.34 Å]", "Ag": "4 Sn at 2.79 Å, 4 Zn at 3.38 Å and 4 Ba at 3.75 Å", "Zn": "4 Sn at 2.79 Å, 4 Ag at 3.38 Å and 4 Ba at 3.75 Å", "Sn": "2 Ag at 2.79 Å, 2 Zn at 2.79 Å, 1 Sn at 2.91 Å and 4 Ba at 3.68 Å [1 more Ba at 4.34 Å]"}, "lowest_mixture_of_other_formulas": [{"formula": "BaAg2Sn2", "space_group": "I4/mmm", "share_of_atoms": 0.5, "formation_energy_eV_per_atom": -0.432, "structure_is_from": "the Materials Project"}, {"formula": "BaZn2Sn2", "space_group": "P4/nmm", "share_of_atoms": 0.5, "formation_energy_eV_per_atom": -0.467, "structure_is_from": "the Materials Project"}], "energy_above_that_mixture_meV_per_atom": 9}, "notes_on_the_results": {"notes": ["No lower state came from starting with parallel spins."]}, "run_times": {"relaxation_and_ground_state": ["The learned potential PET-MAD, first guess at the structure, which DFT may not use (5 atoms): 10 s on 4 vCPUs (Intel Xeon).", "r²SCAN single point, 5 runs (5 atoms): from 6 s (243 k-points, light settings) to 12 s (864 k-points) on 4 vCPUs (AMD EPYC), summing to 42 s.", "r²SCAN relaxation (5 atoms, 288 k-points, 5 steps): 12 s on 4 vCPUs (AMD EPYC).", "r²SCAN single point with band energies (5 atoms, 400 k-points, bands at 153 k-points): 20 s on 4 vCPUs (AMD EPYC).", "r²SCAN single point with density of states (5 atoms, 147 k-points, 1,176-point k-mesh for the density of states): 15 s on 4 vCPUs (AMD EPYC).", "r²SCAN+SOC single point with density of states (5 atoms, 147 k-points, 1,176-point k-mesh for the density of states): 22 s on 16 vCPUs (AMD EPYC).", "Together these used 12 vCPU-minutes."]}}